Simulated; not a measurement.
{"formula": "Hf4SiAs", "space_group": "P4/mcc", "property": "Bader charges", "method": {"name": "r²SCAN, with Bader's analysis of the density", "program": "our DFT code", "known_error": "In our tests on over 100 crystals, our DFT code's and VASP's mean charges of an element differed by 0.01 e in the median, and by about 0.3 e at most, in perchlorates, where our DFT code's match a calculation with all the electrons."}, "notes": ["A Bader charge is not an oxidation state: in a salt it's usually smaller, and in an alloy it also counts how the atoms share the space.", "Our own script averages the atoms' charges, and gives any maximum of the density on a bond between two like atoms of a non-metal or metalloid to those atoms.", "Electrons between the atoms, as in an electride, count as an atom's unless the density has a maximum there.", "The values leave out spin–orbit coupling."], "structure": {"cell": {"a": 6.511, "c": 5.304}, "sites": [["Hf", "8m", 0.154, 0.3393, 0], ["Si", "2a", 0, 0, 0.25], ["As", "2c", 0.5, 0.5, 0.25]], "relaxed_in": "r²SCAN", "starting_structure": "a calculated one from the Alexandria database"}, "values": {"mean_charges_e": {"Hf": 0.81, "Si": -1.73, "As": -1.5}, "mean_basin_volumes_Å3": {"Hf": 17.8, "Si": 20.5, "As": 20.9}}, "ground_state": {"method": "r²SCAN", "program": "our DFT code", "energy_above_hull_meV_per_atom": 14, "magnetic_order": "none"}, "run_times": {"this_property": ["Our DFT code, r²SCAN single point with Bader charges (12 atoms, 384 k-points): 78 s on 4 vCPUs (Intel Xeon)."]}}